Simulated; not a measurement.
{"series": "Ions by the loss of CO from RuI2(CO)ₙ, in the gas", "what_changes": "the number of CO ligands, n", "about": "These values are gathered from the members' own records, and the series may have further members that aren't given here. A pair of members is compared in the methods that have both. The methods disagree on it if two put it in opposite orders, each by more than any stated margin, and it's otherwise too close to tell if one is within that margin. Signs are counted likewise. A percentage is null where the mean size is within the margin. Agreement between methods doesn't show that they're right.", "quantities": [{"quantity": "the threshold at 0 K of dissociative ionisation, in eV", "methods_and_checks": ["A threshold is the least energy that an electron has to bring for the parts at rest, with no barrier or resonance calculated, and a negative one means that the step gives out energy. Single points in PySCF, in a triple-zeta basis with diffuse functions (quadruple zeta for CCSD(T)), on ωB97X-D3(BJ) structures, with a shared spin–orbit shift and, unless the value is vertical, zero-point energy. A member may never have been made. Each ion has the lowest form that any start reached. Other isomers weren't searched for, and may lie lower. The check that follows covers only the members that are marked as within it. On 16 measured thresholds of dissociative ionisation (of halomethanes, three hydrides and three carbonyls), ωB97M-V is off by a mean of 0.25 eV (2.1%), which passes the limit of 3% that was set beforehand, as do its trends."], "members": [{"member": "e⁻ + RuI2(CO) → RuI2⁺ + CO + 2 e⁻", "note": "The methods disagree on the spin of RuI2⁺: the quartet is lower in ωB97M-V, by up to 0.16 eV. The relaxed RuI2⁺ is taken as the sextet in every method.", "ωB97M-V": 10.46, "PBE0-D3(BJ)": 10.46, "r²SCAN-D4": 10.47, "B2GP-PLYP-D3(BJ)": 10.35, "CCSD(T)": 10.25}, {"member": "e⁻ + RuI2(CO)2 → RuI2(CO)⁺ + CO + 2 e⁻", "note": "The methods disagree on the spin of RuI2(CO)⁺: the quartet is lower in PBE0-D3(BJ) and r²SCAN-D4, by up to 0.07 eV. The relaxed RuI2(CO)⁺ is taken as the doublet in every method.", "ωB97M-V": 10.29, "PBE0-D3(BJ)": 10.48, "r²SCAN-D4": 10.53, "B2GP-PLYP-D3(BJ)": 10.33, "CCSD(T)": 10.26}, {"member": "e⁻ + RuI2(CO)3 → RuI2(CO)2⁺ + CO + 2 e⁻", "ωB97M-V": 9.8, "PBE0-D3(BJ)": 9.73, "r²SCAN-D4": 9.64, "B2GP-PLYP-D3(BJ)": 9.67}, {"member": "e⁻ + RuI2(CO)4 → RuI2(CO)3⁺ (rearranged) + CO + 2 e⁻", "note": "RuI2(CO)3⁺ has 1 new I–I contact at a bonding distance (3.06 Å). So this value isn't comparable with an intact ion's.", "ωB97M-V": 9.54, "PBE0-D3(BJ)": 9.53, "r²SCAN-D4": 9.56, "B2GP-PLYP-D3(BJ)": 9.6}], "agreement": {"margin": 0.05, "all methods": {"on_each_member's_sign": {"agree": 4, "disagree": 0}, "on_each_pair's_order": {"agree": 5, "disagree": 1}}, "PBE0-D3(BJ) against ωB97M-V": {"on_each_member's_sign": {"agree": 4, "disagree": 0}, "on_each_pair's_order": {"agree": 5, "disagree": 0, "too_close_to_tell": 1}, "mean_difference": 0.0275, "mean_absolute_difference_as_percent_of_the_mean_size": 0.7, "mean_absolute_difference_in_changes_between_members_as_percent_of_their_mean_size": 24.3}, "r²SCAN-D4 against ωB97M-V": {"on_each_member's_sign": {"agree": 4, "disagree": 0}, "on_each_pair's_order": {"agree": 5, "disagree": 1}, "mean_difference": 0.0275, "mean_absolute_difference_as_percent_of_the_mean_size": 1.1, "mean_absolute_difference_in_changes_between_members_as_percent_of_their_mean_size": 37.2}, "B2GP-PLYP-D3(BJ) against ωB97M-V": {"on_each_member's_sign": {"agree": 4, "disagree": 0}, "on_each_pair's_order": {"agree": 5, "disagree": 0, "too_close_to_tell": 1}, "mean_difference": -0.035, "mean_absolute_difference_as_percent_of_the_mean_size": 0.8, "mean_absolute_difference_in_changes_between_members_as_percent_of_their_mean_size": 22.2}, "CCSD(T) against ωB97M-V": {"on_each_member's_sign": {"agree": 2, "disagree": 0}, "on_each_pair's_order": {"agree": 0, "disagree": 0, "too_close_to_tell": 1}, "mean_difference": -0.12, "mean_absolute_difference_as_percent_of_the_mean_size": 1.2, "mean_absolute_difference_in_changes_between_members_as_percent_of_their_mean_size": 105.9}}}, {"quantity": "the threshold at 0 K of dissociative attachment, with the electron on what remains, in eV", "methods_and_checks": ["A threshold is the least energy that an electron has to bring for the parts at rest, with no barrier or resonance calculated, and a negative one means that the step gives out energy. Single points in PySCF, in a triple-zeta basis with diffuse functions (quadruple zeta for CCSD(T)), on ωB97X-D3(BJ) structures, with a shared spin–orbit shift and, unless the value is vertical, zero-point energy. A member may never have been made. Each ion has the lowest form that any start reached. Other isomers weren't searched for, and may lie lower. Thresholds of attachment aren't checked against measurements."], "members": [{"member": "e⁻ + RuI2(CO) → RuI2⁻ + CO", "ωB97M-V": -1.76, "PBE0-D3(BJ)": -1.07, "r²SCAN-D4": -0.77, "B2GP-PLYP-D3(BJ)": -1.23, "CCSD(T)": -1.47}, {"member": "e⁻ + RuI2(CO)2 → RuI2(CO)⁻ + CO", "ωB97M-V": -1.75, "PBE0-D3(BJ)": -1.28, "r²SCAN-D4": -1.11, "B2GP-PLYP-D3(BJ)": -1.32, "CCSD(T)": -1.6}, {"member": "e⁻ + RuI2(CO)3 → RuI2(CO)2⁻ + CO", "ωB97M-V": -2.0, "PBE0-D3(BJ)": -1.78, "r²SCAN-D4": -1.74, "B2GP-PLYP-D3(BJ)": -1.79}, {"member": "e⁻ + RuI2(CO)4 → RuI2(CO)3⁻ + CO", "ωB97M-V": -1.6, "PBE0-D3(BJ)": -1.59, "r²SCAN-D4": -1.67, "B2GP-PLYP-D3(BJ)": -1.63}], "agreement": {"margin": 0.05, "all methods": {"on_each_member's_sign": {"agree": 4, "disagree": 0}, "on_each_pair's_order": {"agree": 3, "disagree": 2, "too_close_to_tell": 1}}, "PBE0-D3(BJ) against ωB97M-V": {"on_each_member's_sign": {"agree": 4, "disagree": 0}, "on_each_pair's_order": {"agree": 3, "disagree": 2, "too_close_to_tell": 1}, "mean_difference": 0.347, "mean_absolute_difference_as_percent_of_the_mean_size": 19.5, "mean_absolute_difference_in_changes_between_members_as_percent_of_their_mean_size": 189.3}, "r²SCAN-D4 against ωB97M-V": {"on_each_member's_sign": {"agree": 4, "disagree": 0}, "on_each_pair's_order": {"agree": 3, "disagree": 2, "too_close_to_tell": 1}, "mean_difference": 0.455, "mean_absolute_difference_as_percent_of_the_mean_size": 27.6, "mean_absolute_difference_in_changes_between_members_as_percent_of_their_mean_size": 294.2}, "B2GP-PLYP-D3(BJ) against ωB97M-V": {"on_each_member's_sign": {"agree": 4, "disagree": 0}, "on_each_pair's_order": {"agree": 3, "disagree": 2, "too_close_to_tell": 1}, "mean_difference": 0.285, "mean_absolute_difference_as_percent_of_the_mean_size": 16.9, "mean_absolute_difference_in_changes_between_members_as_percent_of_their_mean_size": 157.0}, "CCSD(T) against ωB97M-V": {"on_each_member's_sign": {"agree": 2, "disagree": 0}, "on_each_pair's_order": {"agree": 0, "disagree": 0, "too_close_to_tell": 1}, "mean_difference": 0.22, "mean_absolute_difference_as_percent_of_the_mean_size": 12.5, "mean_absolute_difference_in_changes_between_members_as_percent_of_their_mean_size": null}}}]}